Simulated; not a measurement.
{"formula": "InAlVF6", "space_group": "P312", "property": "magnetocrystalline anisotropy and orbital moments", "method": {"name": "r²SCAN with spin–orbit coupling, in the projected form, by second variation", "program": "dft", "known_error": "On insulators with first-row d³ or high-spin d⁵ ions in our tests, it missed the measured anisotropy by up to 0.35 meV per magnetic atom. On eight of those in the DFT code, second variation missed by up to 0.13 meV, which was half of that crystal's measured value, and gave the wrong sign for one with a tiny anisotropy. r²SCAN has no unique form for spins that can tilt. On 60 random magnets with small cells, in the DFT code but with older PAW data and coarser k-meshes, the spin–orbit part in its multicollinear form, which we trust less, differed from the projected form's by a median of 21%, and had the other sign for 6. In the projected form, second variation came within 10% of self-consistent runs for 56 of the 58 of those that had both."}, "notes": ["These values belong to the calculated collinear order, which may well not be the real one, and another order would have others.", "The anisotropy is for 0 K, and includes the dipolar energy. We haven't tested the orbital moments against measurements.", "The remaining notes are on the crystal's structure and ground state.", "In our tests on five chlorides and bromides, the gap in r²SCAN with a U was up to 1.5 eV too narrow. We have tested no fluoride, whose gap may be several eV too narrow.", "r²SCAN+U can choose the wrong magnetic order, or give one to a crystal that really has none."], "caution": "Some of these results are doubtful; see the notes after them.", "structure": {"cell": {"a": 5.258, "c": 5.931}, "sites": [["In", "1a", 0, 0, 0], ["Al", "1d", "1/3", "2/3", 0.5], ["V", "1f", "2/3", "1/3", 0.5], ["F", "6l", 0.0386, 0.3905, 0.3278]], "relaxed_in": "r²SCAN+U (U = 1 eV on V)", "starting_structure": "a calculated one from the Alexandria database"}, "values": {"anisotropy_constant_MJ_per_m3": 0.041, "anisotropy_energy_meV_per_magnetic_atom": 0.036, "easy_axis": "c", "direction_is_clear_of_the_known_error": false, "spin_magnetisation_T": 0.25, "orbital_moments_μB": {"spins along c": {"V": -0.028}, "spins along [1 −1 0]": {"V": -0.025}}}, "ground_state": {"method": "r²SCAN+U", "program": "dft", "energy_above_hull_meV_per_atom": 60, "magnetic_order": "ferromagnetic", "kind_of_order_is_decided_in_this_method": false}, "notes_on_the_results": {"notes": ["Spin–orbit coupling is added to the collinear state by second variation. In r²SCAN the spin moments within atomic spheres are V 2.27 μB. This calculation leaves out the U, so its moments and gap differ from the ground state's. Without spin–orbit coupling, and on a rough k-mesh, the gap is about 1.8 eV.", "The easy axis comes out as c. Spins at right angles to it, along [1 −1 0], cost 0.0363 meV per magnetic atom more, so K = 0.041 MJ/m³. K is less than semilocal functionals usually miss by in an insulator, so which direction is easier isn't settled.", "In meV per magnetic atom, the energy along [1 −1 0] less that along c is made of +0.043 from spin–orbit coupling in second variation and −0.007 from the dipolar fields between the atoms (without a sample's shape). Half the change in each element's spin–orbit energy is In −0.001, Al +0.000, V +0.043, F +0.001. That splits what two elements cause together equally between them, and would add up to the first part if second order were exact.", "Orbital moments are means over a site's atoms, projected on orthogonalised (Löwdin) atomic orbitals, in second variation, and positive where parallel to the atom's spin.", "The anisotropy field 2|K|/M would be 0.42 T and the hardness 0.92, but no field, magnetic hardness or energy product is given as a value, since K's sign isn't settled.", "The dipolar part is summed over the spin density of the run without spin–orbit coupling. It leaves out each atom's field on itself, taking an atom to be all the points that lie nearest to it. With touching spheres as the atoms, it would be +0.002 meV per magnetic atom, in place of −0.007.", "In its projected form, r²SCAN sees the spin density only along the direction that is being tested, so a tilt of the spins away from that direction has no exchange field.", "The finest k-mesh has 648 points, with a smearing of 0.05 eV. The directions are compared by their free energies at that smearing. The PAW data and the cutoff, of 627 eV, are the defaults of the DFT code.", "The remaining notes are on the crystal's structure and ground state.", "The magnetic order is undecided, since the lowest states are too close to rank with confidence.", "The gap depends on the order: in r²SCAN+U and on the same k-points, another state, with opposed spins and no net moment, has a gap that is 0.06 eV wider."]}, "run_times": {"this_property": ["r²SCAN single point (9 atoms, 81 k-points, spin-polarised): 20 s on 4 vCPUs (Intel Xeon).", "NumPy and SciPy, dipolar sum over the spin density: 9 s on 4 vCPUs (Intel Xeon).", "r²SCAN single point with force-theorem magnetic anisotropy, continued from the converged state (9 atoms, 81 k-points, 648-point k-mesh for the non-self-consistent bands, spin-polarised): 2.2 min on 4 vCPUs (Intel Xeon).", "Together these used 11 vCPU-minutes."]}}